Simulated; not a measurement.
{"formula": "ZnScInF6", "space_group": "P312", "property": "band gap", "method": {"name": "HSE06, without phonons or spin–orbit coupling, but for the values that name the coupling", "program": "dft", "known_error": "In our tests on ten ionic halides to which it gave 4 to 6 eV, HSE06 was 1.1 to 2.6 eV narrower than the measured band gap."}, "notes": ["HSE06's band edges were sought on its k-mesh, at points where the ground state's bands lie at or near their edges, and where its own levels pointed to a narrower gap. So a place that symmetry doesn't fix is usually taken from those bands, and is only rough.", "Coordinates of k are in the reciprocal axes of the conventional cell."], "structure": {"cell": {"a": 5.464, "c": 5.86}, "sites": [["Zn", "1a", 0, 0, 0], ["Sc", "1c", "1/3", "2/3", 0], ["In", "1f", "2/3", "1/3", 0.5], ["F", "6l", 0.0497, 0.3352, 0.811]], "relaxed_in": "r²SCAN", "starting_structure": "a calculated one from the Alexandria database"}, "values": {"band_gap_eV": 4.89, "gap_type": "indirect", "valence_top_at": "near k = (0.33, 0.33, 0.21)", "conduction_bottom_at": "A", "least_direct_gap_eV": 5.06, "least_direct_gap_at": "A", "band_gap_with_spin_orbit_eV": 4.88}, "ground_state": {"method": "r²SCAN", "program": "dft", "energy_above_hull_meV_per_atom": 67, "band_gap_eV": 4.1, "magnetic_order": "none"}, "notes_on_the_results": {"notes": ["The gap with spin–orbit coupling is HSE06's, less the 0.01 eV that the coupling takes from the gap in r²SCAN on this structure."]}, "run_times": {"this_property": ["HSE06 single point with band energies (9 atoms, 4×4×4 k-mesh, bands at 1 k-point): 22 s on 16 vCPUs (AMD EPYC).", "r²SCAN+SOC single point with band energies (9 atoms, 81 k-points, with a search for the band edges over many further k-points): 16 s on 16 vCPUs (AMD EPYC).", "Together these used 10 vCPU-minutes.", "Of these, the runs added for a study of the band edges with spin–orbit coupling (methods run: r²SCAN+SOC) used 4.3 vCPU-minutes.", "A calculation may also rest on runs that weren't added for it."]}}